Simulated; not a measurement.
{"molecule": "GeCl3(NMe2)", "what": "The cross section and rate for the ionisation of trichloro(dimethylamino)germane by electrons, with its polarisability, in the gas", "formula": "C2H6Cl3GeN", "ligands": {"NMe2": "dimethylamido"}, "about": "Each species is calculated as one molecule in vacuum, in its lowest form found. Molecules are chosen to fill series, and some have never been made.", "series": ["The ions of MCl3(NMe2), in the gas", "The ions of Ge(NMe2)X3, in the gas", "The ions of GeCl3X, in the gas", "The ions of GeClₙ(NMe2), in the gas", "The ions of GeCl₄₋ₙ(NMe2)ₙ, in the gas"], "method": {"structure": "The lowest form found of the neutral, a singlet, from starts that the learned potential OrbMol-v2 proposed. It was relaxed in ωB97X-D3(BJ), in PySCF.", "cross_section": "The binary-encounter-Bethe (BEB) model of Kim and Rudd (Phys. Rev. A 50, 3954), a formula with no fitted constant, on the binding and kinetic energies of Hartree–Fock orbitals from PySCF 2.15.1. Those are in def2-TZVP. The level with the largest share (98%) of the orbital that ωB97X-D3(BJ)'s ion lacks is moved to ωB97M-V's vertical ionisation energy, as is any that lies above that, and the others keep Hartree–Fock's energies, which are often too deep. The rates depend strongly on those levels, so they're rougher than the peak. It's the total over all the ions that a collision gives, but leaves out excitation followed by autoionisation. Orbitals of like energies are listed together. Atoms beyond Ne have that basis uncontracted, and SBKJC core potentials, after Huo and Kim (Chem. Phys. Lett. 319, 576). Ionisation from those cores is left out.", "on_G₀W₀'s_levels": "The same sum, on ωB97X-D3(BJ)'s orbitals in that basis, with their binding energies from PySCF's G₀W₀ (density-fitted, by analytic continuation), and with no level moved. Each estimates a band of the photoelectron spectrum, without spin–orbit coupling, though beyond about 20 eV a real band often breaks up into satellites. Levels that DFT puts deeper than 40 eV only keep DFT's energies, and are marked so. A level's make-up is Löwdin's, in the free atoms' orbitals.", "dipole_and_polarisability": "ωB97M-V without its VV10 term, in PySCF, with all electrons in x2c-TZVPPall and diffuse functions. The polarisability is the electronic part alone, from the dipole in small static fields."}, "checks_against_measurements": ["On 13 measured peak cross sections of main-group molecules (etchants, CO2 and halides of Si, Ga, Ge and Sn), BEB on Hartree–Fock's levels is off by a mean of 1.54 Å² (20.6%), and it misses the limits that were set beforehand (20% in values, 50% in their differences, and 85% of those with the right sign). Its mean signed error is -9.8%, and its largest is 3.71 Å². Its differences between related molecules are 38% off, and 10 of the 11 that are clearly not zero have the right sign. On those 13, BEB on G₀W₀'s levels is off by 22.7%, and misses the limits too. On 7 more (alcohols, oxides of nitrogen and C2H2), which are too few to judge, the two are off by 12.5% and 20.6%, or 16.1% and 19.5% with a rough value for SiMe4.", "The rates, and the cross sections away from the peak, aren't checked.", "On 240 measured photoelectron bands up to 20 eV, of 50 small closed-shell molecules with no metal (matched in order), G₀W₀ is off by a mean of 0.24 eV (1.6%) and at most 1.0 eV, which passes the limit of 3% that was set beforehand. On 58 measured first bands of closed shells, many with heavy atoms, G₀W₀ is off by a mean of 0.15 eV (1.3%) and at most 0.5 eV, which passes the limit of 3% that was set beforehand. Radicals' aren't checked.", "On 16 measured polarisabilities (of hydrides, halides, three metallocenes and OsO4), ωB97M-V is off by a mean of 0.31 Å³ (3.6%), which passes the limit of 6% that was set beforehand, as do its trends. It had no case like this one, so this counts as unchecked."], "vertical_ionisation_energy_eV": {"ωB97M-V": 9.18, "PBE0-D3(BJ)": 9.02, "r²SCAN-D4": 8.91, "B2GP-PLYP-D3(BJ)": 9.19, "CCSD(T)": 9.28}, "Hartree–Fock_orbitals_[binding_eV,kinetic_eV,electrons]": [[10.6, 41.0, 2, "moved to the ionisation energy"], [12.7, 24.5, 6], [13.0, 29.9, 2], [13.3, 23.0, 4], [14.3, 27.0, 2], [14.6, 32.4, 2], [15.0, 24.2, 2], [15.1, 21.5, 2], [15.4, 26.6, 2], [17.1, 32.9, 2], [17.4, 23.5, 2], [17.6, 26.6, 2], [19.7, 24.6, 2], [23.7, 35.6, 2], [26.5, 36.9, 2], [29.7, 14.7, 4], [30.8, 14.5, 2], [33.4, 44.2, 2], [306.7, 436.0, 4], [424.0, 601.9, 2]], "BEB_cross_section_Å²": {"10 eV": 0.113, "12 eV": 0.399, "15 eV": 1.83, "20 eV": 6.14, "30 eV": 12.4, "50 eV": 17.8, "70 eV": 18.9, "100 eV": 18.3, "200 eV": 14.4, "500 eV": 8.35, "1000 eV": 5.03}, "its_peak": {"eV": 74, "Å²": 18.9}, "BEB_rate_coefficient_for_Maxwellian_electrons_m³_per_s": {"kT = 2 eV": {"value": 3.2e-16, "with_the_methods'_highest_and_lowest_ionisation_energies": [3.1e-16, 3.5e-16]}, "kT = 3 eV": {"value": 2.9e-15, "with_the_methods'_highest_and_lowest_ionisation_energies": [2.9e-15, 3.1e-15]}, "kT = 5 eV": {"value": 2.1e-14, "with_the_methods'_highest_and_lowest_ionisation_energies": [2.1e-14, 2.2e-14]}, "kT = 10 eV": {"value": 1.2e-13, "with_the_methods'_highest_and_lowest_ionisation_energies": [1.2e-13, 1.2e-13]}}, "on_G₀W₀'s_levels": {"G₀W₀_levels_[binding_eV,kinetic_eV,electrons,make-up]": [[9.5, 42.1, 2, "66% N 2p"], [11.9, 24.7, 4, "99% Cl 3p"], [12.0, 25.0, 2, "96% Cl 3p"], [12.2, 30.2, 2, "66% Cl 3p"], [12.5, 23.2, 4, "98% Cl 3p"], [13.4, 27.4, 2, "36% Cl 3p, 23% C 2p"], [13.8, 32.5, 2, "51% C 2p, 33% H 1s"], [14.2, 21.6, 2, "71% Cl 3p"], [14.3, 26.1, 4, "36% Cl 3p, 32% C 2p"], [15.9, 33.4, 2, "42% C 2p, 27% N 2p"], [16.2, 25.4, 4, "40% C 2p"], [18.2, 25.8, 2, "25% Cl 3p"], [21.2, 35.2, 2, "26% H 1s, 23% C 2s"], [23.5, 38.1, 2, "47% C 2s, 30% H 1s"], [25.1, 14.9, 4, "86% Cl 3s"], [26.1, 15.8, 2, "71% Cl 3s"], [28.4, 43.5, 2, "43% N 2s, 21% C 2s"], [280.7, 435.5, 4, "99% C 1s", "DFT's"], [392.8, 601.4, 2, "100% N 1s", "DFT's"]], "BEB_cross_section_Å²": {"10 eV": 0.0568, "12 eV": 0.339, "15 eV": 2.59, "20 eV": 7.58, "30 eV": 14.6, "50 eV": 20.2, "70 eV": 21.2, "100 eV": 20.4, "200 eV": 15.8, "500 eV": 9.09, "1000 eV": 5.46}, "its_peak": {"eV": 70, "Å²": 21.2}, "BEB_rate_coefficient_for_Maxwellian_electrons_m³_per_s": {"kT = 2 eV": 3.8e-16, "kT = 3 eV": 3.6e-15, "kT = 5 eV": 2.6e-14, "kT = 10 eV": 1.4e-13}, "agreement": "Its first level, at 9.53 eV, is 4% above ωB97M-V's vertical ionisation energy. Its peak is 12% above that on Hartree–Fock's levels, and its rate at kT = 3 eV is 24% above theirs."}, "in_ωB97M-V": {"dipole_moment_D": 2.54, "mean_polarisability_Å³": 15.5}, "atoms_in_ωB97X-D3(BJ)_Å": "Ge 0.000 0.000 0.000; Cl 0.567 -0.921 1.843; Cl -2.094 -0.255 -0.205; Cl 0.446 2.064 0.172; C 2.269 -0.411 -1.552; N 0.843 -0.690 -1.432; C 0.485 -2.054 -1.807; H 2.580 -0.554 -2.601; H 2.887 -1.075 -0.916; H 2.481 0.632 -1.279; H -0.601 -2.204 -1.719; H 0.763 -2.226 -2.860; H 0.997 -2.813 -1.185", "run_times": ["ωB97X-D3(BJ) relaxations of a neutral species, with its vibrations, and its single points in four functionals and with spin–orbit coupling, and its ions at that structure, its Hartree–Fock orbitals and its dipole in small fields, in PySCF (13 atoms): 599 s on 8 vCPUs (AMD EPYC).", "ωB97X-D3(BJ) single points of a neutral and its cation, with the neutral's Hartree–Fock orbitals and G0W0 levels, in PySCF (13 atoms): 228 s on 8 vCPUs (AMD EPYC)."]}